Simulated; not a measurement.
{"material": "monolayer SnSe on TaS₂", "family": "contacts to monolayer semiconductors", "design": {"channel": "SnSe", "contact": "TaS2", "face": null}, "system": "monolayer SnSe on TaS₂", "channel": "SnSe", "contact": "TaS₂", "contact_structure": "2H", "contact_face": "(0001)", "method": "One unstrained sheet on a slab of the contact, relaxed in r²SCAN+rVV10 by our DFT code, with 0.1 eV of Gaussian smearing, from a structure that the learned potential PET-MAD had chosen and relaxed. The free sheet's HSE06 band edges, with spin–orbit shifts from r²SCAN in VASP, are placed by the electrostatic potential at the sheet's innermost atoms. The values are the cells' weighted mean.", "check_against_measurements": {"summary": "Against published spectra of 18 monolayers on clean conductors (such as those of Bruix et al.), hole barriers were 0.20 eV off (root mean square, and 0.64 at worst), and the change from one channel to another 0.13 eV off, while three monolayer transistors' electron barriers (Xing et al. and Liu et al.) were 0.16 to 0.63 eV under the calculated ones. The change from one contact to another is much less sure: in those spectra it was 0.23 eV off, no better than predicting no change (0.20), and in devices, mostly of thicker flakes that were calculated as one sheet, it was 0.34 eV off against 0.42, a gain that rests on one laboratory's series, with only 5 of 14 large calculated changes measured at half their size or more. One more measured contact gave no result, as its relaxation didn't settle. A later comparison, with one spectrum each of MoSSe, WSSe, PtTe₂, phosphorene, arsenene and PbI₂ (such as that of Sakano et al.), was worse: their hole barriers were 0.38 eV off (0.73 for phosphorene), and a change of channel 0.41 eV, against 0.73 for predicting none. Beyond those, only the dichalcogenides of Mo and W, PtSe₂, InSe and GaSe were compared. The other properties, the metallic compounds and most of the other contacts weren't.", "properties": {"electron barrier": {"bar": "missed, with an error of 0.23 eV in a change of contact in spectra, against 0.20 for predicting no change, though it met the bar in devices and, over all the spectra, for a change of channel", "least_change_taken_as_resolved": "0.45 eV"}, "hole barrier": {"bar": "missed, with an error of 0.23 eV in a change of contact in spectra, against 0.20 for predicting no change, though it met the bar in devices and, over all the spectra, for a change of channel", "least_change_taken_as_resolved": "0.45 eV"}}, "failed": {"a barrier's change between two contacts, against spectra": "an error in a change of 0.23 eV, against a bar of 0.40 and 0.20 for predicting no change, though it beat that against devices"}}, "limits": "This is an ideal, clean and static contact to an undoped sheet, unlike a metal that is evaporated straight onto one. The free sheet's edges are moved rigidly, which leaves out the contact's screening of the gap and the mixing of their states. Barriers read from transistors can be far lower. Only pure Fe, Co and Ni have spin, and no charge density wave is looked for, though a contact's free top layer can relax into one. The sheet can shift one thin slab's work function by up to about 0.3 eV.", "definitions": "The electron barrier is the sheet's conduction edge less the Fermi level, and the hole barrier the Fermi level less its valence edge. The spacing is between the two facing planes of atoms. The work of separation parts the two without letting either relax.", "free_sheet": {"structure": "puckered", "lattice_A": [4.163, 4.5], "ionisation_energy_eV": 4.752, "electron_affinity_eV": 3.206}, "values": {"electron_barrier_eV": 1.552, "hole_barrier_eV": -0.007, "work_function_of_slab_underside_eV": 6.115, "vacuum_level_change_on_adding_sheet_eV": -1.198, "rigid_work_of_separation_J_per_m2": 0.441, "spacing_between_outer_planes_A": 3.058}, "cells": [{"contact_thickness": "2 layers", "contact_strains": [0.0024, -0.0228], "area_A2": 168.62, "weight": 0.687, "values": {"electron_barrier_eV": 1.551, "hole_barrier_eV": -0.006, "work_function_of_slab_underside_eV": 6.094, "vacuum_level_change_on_adding_sheet_eV": -1.181, "rigid_work_of_separation_J_per_m2": 0.445, "spacing_between_outer_planes_A": 3.056}, "largest_force_eV_per_A": 0.035, "structure_from_learned_potential": {"cell_A": [[4.163, 9.0, 0.0], [-16.653, 4.5, 0.0], [0.0, 0.0, 29.429]], "symbols": ["Sn", "Sn", "Se", "Se", "Sn", "Sn", "Se", "Se", "Sn", "Sn", "Se", "Se", "Sn", "Sn", "Se", "Se", "Sn", "Sn", "Se", "Se", "Sn", "Sn", "Se", "Se", "Sn", "Sn", "Se", "Se", "Sn", "Sn", "Se", "Se", "Sn", "Sn", "Se", "Se", "S", "S", "S", "S", "S", "S", "S", "S", "S", "S", "S", "S", "S", "S", "S", "S", "S", "S", "Ta", "Ta", "Ta", "Ta", "Ta", "Ta", "Ta", "Ta", "Ta", "Ta", "Ta", "Ta", "Ta", "Ta", "Ta", "Ta", "Ta", "Ta", "S", "S", "S", "S", "S", "S", "S", "S", "S", "S", "S", "S", "S", "S", "S", "S", "S", "S", "S", "S", "S", "S", "S", "S", "S", "S", "S", "S", "S", "S", "S", "S", "S", "S", "S", "S", "Ta", "Ta", "Ta", "Ta", "Ta", "Ta", "Ta", "Ta", "Ta", "Ta", "Ta", "Ta", "Ta", "Ta", "Ta", "Ta", "Ta", "Ta", "S", "S", "S", "S", "S", "S", "S", "S", "S", "S", "S", "S", "S", "S", "S", "S", "S", "S"], "positions_A": [[-12.386, 11.82, 19.389], [-10.331, 14.161, 22.35], [-12.396, 12.269, 22.103], [-10.324, 14.533, 19.681], [-12.419, 16.377, 19.394], [-10.35, 18.664, 22.407], [-12.413, 16.782, 22.14], [-10.327, 18.956, 19.723], [-8.218, 11.886, 19.394], [-6.15, 14.196, 22.393], [-8.225, 12.318, 22.128], [-6.146, 14.575, 19.721], [-8.243, 16.442, 19.53], [-6.137, 18.681, 22.429], [-8.24, 16.809, 22.266], [-6.115, 18.947, 19.744], [-4.049, 11.946, 19.426], [-1.959, 14.172, 22.396], [-4.056, 12.33, 22.179], [-1.966, 14.512, 19.721], [-4.044, 16.44, 19.514], [-1.952, 18.698, 22.371], [-4.036, 16.807, 22.243], [-1.967, 19.045, 19.694], [0.079, 7.332, 19.379], [2.162, 9.646, 22.336], [0.076, 7.797, 22.106], [2.169, 9.971, 19.667], [0.117, 11.905, 19.394], [2.167, 14.147, 22.382], [0.106, 12.274, 22.144], [2.162, 14.478, 19.705], [0.11, 16.369, 19.356], [2.175, 18.688, 22.335], [0.105, 16.823, 22.091], [2.177, 19.064, 19.665], [0.022, -0.109, 16.37], [1.412, 2.891, 16.384], [-1.834, 2.646, 16.414], [-5.084, 2.386, 16.395], [-8.329, 2.128, 16.373], [2.806, 5.897, 16.37], [-0.435, 5.646, 16.408], [-3.705, 5.391, 16.411], [-6.954, 5.125, 16.367], [-10.174, 4.866, 16.341], [-13.395, 4.626, 16.355], [0.946, 8.633, 16.385], [-2.305, 8.37, 16.398], [-5.557, 8.123, 16.381], [-8.791, 7.876, 16.354], [-12.011, 7.631, 16.355], [-7.407, 10.885, 16.358], [-10.632, 10.644, 16.356], [-0.148, 1.804, 14.828], [1.246, 4.804, 14.825], [-1.997, 4.552, 14.853], [-5.237, 4.295, 14.828], [-8.476, 4.037, 14.79], [2.634, 7.799, 14.81], [-0.607, 7.543, 14.828], [-3.85, 7.286, 14.825], [-7.088, 7.027, 14.804], [-10.324, 6.774, 14.791], [-13.562, 6.535, 14.805], [-3.38, 1.548, 14.842], [-2.458, 10.277, 14.834], [-5.705, 10.026, 14.814], [-8.943, 9.791, 14.794], [-12.172, 9.551, 14.796], [-11.715, 3.789, 14.778], [-10.785, 12.547, 14.792], [0.002, -0.097, 13.246], [1.388, 2.895, 13.259], [-1.847, 2.651, 13.281], [-5.077, 2.381, 13.276], [-8.312, 2.115, 13.256], [2.777, 5.894, 13.244], [-0.46, 5.638, 13.274], [-3.685, 5.382, 13.273], [-6.92, 5.126, 13.24], [-10.165, 4.879, 13.216], [-13.411, 4.641, 13.225], [0.928, 8.647, 13.263], [-2.303, 8.38, 13.264], [-5.537, 8.123, 13.252], [-8.778, 7.878, 13.237], [-12.024, 7.634, 13.239], [-7.389, 10.873, 13.236], [-10.633, 10.64, 13.229], [-1.696, 0.833, 10.133], [-0.308, 3.834, 10.133], [-3.546, 3.584, 10.133], [-6.784, 3.334, 10.133], [-10.022, 3.084, 10.133], [1.079, 6.834, 10.133], [-2.159, 6.584, 10.133], [-5.397, 6.334, 10.133], [-8.635, 6.084, 10.133], [-11.873, 5.834, 10.133], [-15.111, 5.584, 10.133], [-0.771, 9.584, 10.133], [-4.009, 9.334, 10.133], [-7.247, 9.084, 10.133], [-10.485, 8.834, 10.133], [-13.723, 8.584, 10.133], [-9.097, 11.834, 10.133], [-12.335, 11.584, 10.133], [-0.154, 1.917, 8.572], [1.234, 4.917, 8.572], [-2.005, 4.667, 8.572], [-5.242, 4.417, 8.572], [-8.48, 4.167, 8.572], [2.621, 7.917, 8.572], [-0.617, 7.667, 8.572], [-3.855, 7.417, 8.572], [-7.093, 7.167, 8.572], [-10.331, 6.917, 8.572], [-13.569, 6.667, 8.572], [-3.392, 1.667, 8.572], [-2.467, 10.417, 8.572], [-5.705, 10.167, 8.572], [-8.943, 9.917, 8.572], [-12.181, 9.667, 8.572], [-11.718, 3.917, 8.572], [-10.793, 12.667, 8.572], [-1.696, 0.833, 7.0], [-0.308, 3.834, 7.0], [-3.546, 3.584, 7.0], [-6.784, 3.334, 7.0], [-10.022, 3.084, 7.0], [1.079, 6.834, 7.0], [-2.159, 6.584, 7.0], [-5.397, 6.334, 7.0], [-8.635, 6.084, 7.0], [-11.873, 5.834, 7.0], [-15.111, 5.584, 7.0], [-0.771, 9.584, 7.0], [-4.009, 9.334, 7.0], [-7.247, 9.084, 7.0], [-10.485, 8.834, 7.0], [-13.723, 8.584, 7.0], [-9.097, 11.834, 7.0], [-12.335, 11.584, 7.0]]}, "structure_after_dft": {"cell_A": [[4.163, 9.0, 0.0], [-16.653, 4.5, 0.0], [0.0, 0.0, 29.429]], "symbols": ["Sn", "Sn", "Se", "Se", "Sn", "Sn", "Se", "Se", "Sn", "Sn", "Se", "Se", "Sn", "Sn", "Se", "Se", "Sn", "Sn", "Se", "Se", "Sn", "Sn", "Se", "Se", "Sn", "Sn", "Se", "Se", "Sn", "Sn", "Se", "Se", "Sn", "Sn", "Se", "Se", "S", "S", "S", "S", "S", "S", "S", "S", "S", "S", "S", "S", "S", "S", "S", "S", "S", "S", "Ta", "Ta", "Ta", "Ta", "Ta", "Ta", "Ta", "Ta", "Ta", "Ta", "Ta", "Ta", "Ta", "Ta", "Ta", "Ta", "Ta", "Ta", "S", "S", "S", "S", "S", "S", "S", "S", "S", "S", "S", "S", "S", "S", "S", "S", "S", "S", "S", "S", "S", "S", "S", "S", "S", "S", "S", "S", "S", "S", "S", "S", "S", "S", "S", "S", "Ta", "Ta", "Ta", "Ta", "Ta", "Ta", "Ta", "Ta", "Ta", "Ta", "Ta", "Ta", "Ta", "Ta", "Ta", "Ta", "Ta", "Ta", "S", "S", "S", "S", "S", "S", "S", "S", "S", "S", "S", "S", "S", "S", "S", "S", "S", "S"], "positions_A": [[-12.39, 11.805, 19.344], [-10.342, 14.147, 22.26], [-12.401, 12.247, 22.049], [-10.349, 14.536, 19.583], [-12.44, 16.405, 19.351], [-10.357, 18.642, 22.346], [-12.419, 16.761, 22.098], [-10.325, 18.94, 19.663], [-8.233, 11.877, 19.336], [-6.158, 14.176, 22.314], [-8.234, 12.298, 22.065], [-6.152, 14.58, 19.636], [-8.272, 16.439, 19.494], [-6.136, 18.654, 22.339], [-8.245, 16.787, 22.222], [-6.117, 18.912, 19.647], [-4.056, 11.957, 19.384], [-1.952, 14.156, 22.31], [-4.056, 12.315, 22.133], [-1.949, 14.487, 19.631], [-4.04, 16.44, 19.472], [-1.951, 18.7, 22.273], [-4.03, 16.792, 22.195], [-1.966, 19.045, 19.584], [0.077, 7.339, 19.345], [2.164, 9.638, 22.222], [0.078, 7.784, 22.062], [2.166, 9.975, 19.543], [0.111, 11.926, 19.362], [2.17, 14.143, 22.317], [0.111, 12.255, 22.109], [2.169, 14.467, 19.641], [0.115, 16.38, 19.322], [2.177, 18.689, 22.239], [0.108, 16.814, 22.049], [2.179, 19.074, 19.56], [0.012, -0.048, 16.347], [1.412, 2.968, 16.316], [-1.838, 2.726, 16.335], [-5.088, 2.471, 16.324], [-8.326, 2.19, 16.291], [2.807, 5.975, 16.319], [-0.437, 5.713, 16.352], [-3.718, 5.454, 16.376], [-6.97, 5.184, 16.317], [-10.186, 4.913, 16.3], [-13.403, 4.685, 16.329], [0.928, 8.698, 16.351], [-2.326, 8.428, 16.357], [-5.572, 8.187, 16.327], [-8.809, 7.947, 16.288], [-12.018, 7.702, 16.294], [-7.406, 10.961, 16.288], [-10.633, 10.722, 16.296], [-0.142, 1.825, 14.772], [1.245, 4.898, 14.766], [-2.026, 4.662, 14.792], [-5.242, 4.401, 14.763], [-8.492, 4.135, 14.718], [2.628, 7.902, 14.761], [-0.623, 7.633, 14.772], [-3.854, 7.335, 14.768], [-7.086, 7.079, 14.742], [-10.332, 6.805, 14.734], [-13.553, 6.561, 14.748], [-3.387, 1.574, 14.78], [-2.439, 10.304, 14.772], [-5.722, 10.074, 14.745], [-8.948, 9.862, 14.727], [-12.175, 9.624, 14.736], [-11.74, 3.893, 14.711], [-10.786, 12.652, 14.74], [-0.009, -0.037, 13.182], [1.383, 2.975, 13.231], [-1.846, 2.733, 13.254], [-5.081, 2.467, 13.236], [-8.308, 2.184, 13.218], [2.779, 5.978, 13.2], [-0.46, 5.71, 13.226], [-3.694, 5.449, 13.198], [-6.933, 5.186, 13.172], [-10.18, 4.933, 13.141], [-13.428, 4.704, 13.146], [0.916, 8.706, 13.202], [-2.324, 8.436, 13.201], [-5.547, 8.186, 13.196], [-8.795, 7.946, 13.194], [-12.035, 7.712, 13.197], [-7.39, 10.949, 13.181], [-10.64, 10.722, 13.183], [-1.696, 0.833, 10.23], [-0.308, 3.834, 10.23], [-3.546, 3.584, 10.23], [-6.784, 3.334, 10.23], [-10.022, 3.084, 10.23], [1.079, 6.834, 10.23], [-2.159, 6.584, 10.23], [-5.397, 6.334, 10.23], [-8.635, 6.084, 10.23], [-11.873, 5.834, 10.23], [-15.111, 5.584, 10.23], [-0.771, 9.584, 10.23], [-4.009, 9.334, 10.23], [-7.247, 9.084, 10.23], [-10.485, 8.834, 10.23], [-13.723, 8.584, 10.23], [-9.097, 11.834, 10.23], [-12.335, 11.584, 10.23], [-0.154, 1.917, 8.67], [1.234, 4.917, 8.67], [-2.005, 4.667, 8.67], [-5.242, 4.417, 8.67], [-8.48, 4.167, 8.67], [2.621, 7.917, 8.67], [-0.617, 7.667, 8.67], [-3.855, 7.417, 8.67], [-7.093, 7.167, 8.67], [-10.331, 6.917, 8.67], [-13.569, 6.667, 8.67], [-3.392, 1.667, 8.67], [-2.467, 10.417, 8.67], [-5.705, 10.167, 8.67], [-8.943, 9.917, 8.67], [-12.181, 9.667, 8.67], [-11.718, 3.917, 8.67], [-10.793, 12.667, 8.67], [-1.696, 0.833, 7.102], [-0.308, 3.834, 7.102], [-3.546, 3.584, 7.102], [-6.784, 3.334, 7.102], [-10.022, 3.084, 7.102], [1.079, 6.834, 7.102], [-2.159, 6.584, 7.102], [-5.397, 6.334, 7.102], [-8.635, 6.084, 7.102], [-11.873, 5.834, 7.102], [-15.111, 5.584, 7.102], [-0.771, 9.584, 7.102], [-4.009, 9.334, 7.102], [-7.247, 9.084, 7.102], [-10.485, 8.834, 7.102], [-13.723, 8.584, 7.102], [-9.097, 11.834, 7.102], [-12.335, 11.584, 7.102]]}}, {"contact_thickness": "2 layers", "contact_strains": [0.0425, 0.0022], "area_A2": 149.88, "weight": 0.313, "values": {"electron_barrier_eV": 1.555, "hole_barrier_eV": -0.01, "work_function_of_slab_underside_eV": 6.159, "vacuum_level_change_on_adding_sheet_eV": -1.235, "rigid_work_of_separation_J_per_m2": 0.433, "spacing_between_outer_planes_A": 3.063}, "largest_force_eV_per_A": 0.039, "structure_from_learned_potential": {"cell_A": [[8.326, 9.0, 0.0], [-8.326, 9.0, 0.0], [0.0, 0.0, 29.222]], "symbols": ["Sn", "Sn", "Se", "Se", "Sn", "Sn", "Se", "Se", "Sn", "Sn", "Se", "Se", "Sn", "Sn", "Se", "Se", "Sn", "Sn", "Se", "Se", "Sn", "Sn", "Se", "Se", "Sn", "Sn", "Se", "Se", "Sn", "Sn", "Se", "Se", "S", "S", "S", "S", "S", "S", "S", "S", "S", "S", "S", "S", "S", "S", "S", "Ta", "Ta", "Ta", "Ta", "Ta", "Ta", "Ta", "Ta", "Ta", "Ta", "Ta", "Ta", "Ta", "Ta", "Ta", "S", "S", "S", "S", "S", "S", "S", "S", "S", "S", "S", "S", "S", "S", "S", "S", "S", "S", "S", "S", "S", "S", "S", "S", "S", "S", "S", "S", "S", "S", "Ta", "Ta", "Ta", "Ta", "Ta", "Ta", "Ta", "Ta", "Ta", "Ta", "Ta", "Ta", "Ta", "Ta", "Ta", "S", "S", "S", "S", "S", "S", "S", "S", "S", "S", "S", "S", "S", "S", "S"], "positions_A": [[0.485, 12.146, 19.306], [2.598, 14.344, 22.209], [0.505, 12.496, 22.055], [2.603, 14.662, 19.526], [0.503, 16.529, 19.19], [2.555, 18.854, 22.141], [0.492, 16.949, 21.91], [2.54, 19.24, 19.471], [4.62, 7.527, 19.203], [6.711, 9.806, 22.146], [4.616, 7.934, 21.919], [6.71, 10.123, 19.475], [4.65, 12.039, 19.191], [6.7, 14.325, 22.186], [4.655, 12.45, 21.939], [6.706, 14.682, 19.505], [4.658, 16.536, 19.135], [6.71, 18.88, 22.158], [4.646, 17.025, 21.874], [6.717, 19.31, 19.492], [4.625, 21.163, 19.328], [6.722, 23.37, 22.222], [4.611, 21.504, 22.076], [6.725, 23.62, 19.532], [8.773, 12.063, 19.218], [10.826, 14.354, 22.217], [8.76, 12.46, 21.966], [10.83, 14.646, 19.532], [8.776, 16.531, 19.144], [10.865, 18.838, 22.142], [8.776, 17.007, 21.879], [10.885, 19.205, 19.471], [4.941, 9.116, 16.196], [3.293, 6.142, 16.195], [1.612, 3.116, 16.219], [-0.06, 0.116, 16.201], [3.272, 12.116, 16.22], [1.612, 9.106, 16.208], [-0.041, 6.128, 16.22], [-1.722, 3.117, 16.233], [1.587, 15.138, 16.203], [-0.057, 12.118, 16.217], [-1.722, 9.099, 16.222], [-3.397, 6.125, 16.224], [-1.725, 15.148, 16.183], [-3.386, 12.118, 16.217], [-5.055, 9.104, 16.214], [3.271, 10.129, 14.68], [1.613, 7.133, 14.665], [-0.058, 4.131, 14.694], [6.605, 10.138, 14.678], [1.607, 13.138, 14.69], [-0.059, 10.116, 14.692], [-1.722, 7.131, 14.689], [-3.387, 4.13, 14.694], [-0.06, 16.137, 14.647], [-1.722, 13.142, 14.689], [-3.386, 10.114, 14.692], [-5.057, 7.134, 14.675], [4.942, 7.136, 14.641], [3.276, 4.138, 14.689], [-6.714, 10.126, 14.685], [4.937, 9.13, 13.14], [3.268, 6.108, 13.136], [1.606, 3.119, 13.168], [-0.057, 0.128, 13.142], [3.271, 12.122, 13.165], [1.603, 9.12, 13.148], [-0.064, 6.11, 13.161], [-1.725, 3.123, 13.164], [1.611, 15.111, 13.144], [-0.06, 12.114, 13.171], [-1.724, 9.112, 13.157], [-3.388, 6.112, 13.166], [-1.722, 15.108, 13.126], [-3.388, 12.113, 13.171], [-5.052, 9.118, 13.152], [3.33, 8.0, 10.065], [1.665, 5.0, 10.065], [0.0, 2.0, 10.065], [6.661, 8.0, 10.065], [1.665, 11.001, 10.065], [0.0, 8.0, 10.065], [-1.665, 5.0, 10.065], [4.996, 11.001, 10.065], [0.0, 14.001, 10.065], [-1.665, 11.001, 10.065], [-3.33, 8.0, 10.065], [3.33, 14.001, 10.065], [-3.33, 14.001, 10.065], [-4.996, 11.001, 10.065], [-6.661, 8.0, 10.065], [3.33, 10.001, 8.54], [1.665, 7.0, 8.54], [0.0, 4.0, 8.54], [6.661, 10.001, 8.54], [1.665, 13.001, 8.54], [0.0, 10.001, 8.54], [-1.665, 7.0, 8.54], [-3.33, 4.0, 8.54], [0.0, 16.001, 8.54], [-1.665, 13.001, 8.54], [-3.33, 10.001, 8.54], [-4.996, 7.0, 8.54], [4.996, 7.0, 8.54], [3.33, 4.0, 8.54], [-6.661, 10.001, 8.54], [3.33, 8.0, 7.0], [1.665, 5.0, 7.0], [0.0, 2.0, 7.0], [6.661, 8.0, 7.0], [1.665, 11.001, 7.0], [0.0, 8.0, 7.0], [-1.665, 5.0, 7.0], [4.996, 11.001, 7.0], [0.0, 14.001, 7.0], [-1.665, 11.001, 7.0], [-3.33, 8.0, 7.0], [3.33, 14.001, 7.0], [-3.33, 14.001, 7.0], [-4.996, 11.001, 7.0], [-6.661, 8.0, 7.0]]}, "structure_after_dft": {"cell_A": [[8.326, 9.0, 0.0], [-8.326, 9.0, 0.0], [0.0, 0.0, 29.222]], "symbols": ["Sn", "Sn", "Se", "Se", "Sn", "Sn", "Se", "Se", "Sn", "Sn", "Se", "Se", "Sn", "Sn", "Se", "Se", "Sn", "Sn", "Se", "Se", "Sn", "Sn", "Se", "Se", "Sn", "Sn", "Se", "Se", "Sn", "Sn", "Se", "Se", "S", "S", "S", "S", "S", "S", "S", "S", "S", "S", "S", "S", "S", "S", "S", "Ta", "Ta", "Ta", "Ta", "Ta", "Ta", "Ta", "Ta", "Ta", "Ta", "Ta", "Ta", "Ta", "Ta", "Ta", "S", "S", "S", "S", "S", "S", "S", "S", "S", "S", "S", "S", "S", "S", "S", "S", "S", "S", "S", "S", "S", "S", "S", "S", "S", "S", "S", "S", "S", "S", "Ta", "Ta", "Ta", "Ta", "Ta", "Ta", "Ta", "Ta", "Ta", "Ta", "Ta", "Ta", "Ta", "Ta", "Ta", "S", "S", "S", "S", "S", "S", "S", "S", "S", "S", "S", "S", "S", "S", "S"], "positions_A": [[0.505, 12.077, 19.316], [2.615, 14.262, 22.165], [0.507, 12.406, 22.059], [2.61, 14.58, 19.483], [0.498, 16.462, 19.223], [2.557, 18.774, 22.108], [0.497, 16.858, 21.931], [2.546, 19.148, 19.43], [4.62, 7.459, 19.226], [6.72, 9.727, 22.099], [4.62, 7.85, 21.932], [6.718, 10.032, 19.425], [4.668, 11.98, 19.202], [6.715, 14.258, 22.119], [4.666, 12.36, 21.949], [6.716, 14.608, 19.44], [4.659, 16.495, 19.161], [6.72, 18.809, 22.119], [4.655, 16.932, 21.888], [6.721, 19.237, 19.443], [4.615, 21.084, 19.326], [6.725, 23.265, 22.223], [4.612, 21.41, 22.067], [6.724, 23.544, 19.539], [8.767, 11.99, 19.212], [10.826, 14.262, 22.173], [8.769, 12.364, 21.959], [10.831, 14.574, 19.491], [8.778, 16.492, 19.169], [10.884, 18.767, 22.106], [8.783, 16.925, 21.894], [10.895, 19.131, 19.429], [5.011, 9.05, 16.155], [3.359, 6.069, 16.184], [1.693, 3.02, 16.145], [0.012, 0.045, 16.156], [3.329, 12.023, 16.146], [1.677, 9.02, 16.166], [0.03, 6.058, 16.203], [-1.651, 3.041, 16.155], [1.661, 15.065, 16.188], [0.006, 12.028, 16.142], [-1.653, 9.011, 16.176], [-3.331, 6.06, 16.202], [-1.653, 15.097, 16.164], [-3.312, 12.032, 16.142], [-4.98, 9.018, 16.167], [3.334, 10.01, 14.619], [1.69, 7.017, 14.623], [0.021, 4.138, 14.636], [6.676, 10.032, 14.618], [1.68, 13.143, 14.63], [0.013, 10.005, 14.636], [-1.648, 7.006, 14.641], [-3.324, 4.136, 14.637], [0.026, 16.028, 14.606], [-1.65, 13.139, 14.635], [-3.317, 10.007, 14.637], [-5.0, 7.015, 14.626], [4.997, 7.028, 14.605], [3.339, 4.142, 14.63], [-6.64, 10.008, 14.62], [5.013, 9.047, 13.092], [3.342, 6.048, 13.067], [1.676, 3.023, 13.141], [0.009, 0.043, 13.091], [3.346, 12.026, 13.142], [1.67, 9.028, 13.096], [0.013, 6.055, 13.09], [-1.652, 3.044, 13.144], [1.679, 15.047, 13.067], [0.012, 12.021, 13.147], [-1.654, 9.019, 13.113], [-3.317, 6.058, 13.094], [-1.652, 15.058, 13.072], [-3.317, 12.024, 13.147], [-4.973, 9.027, 13.099], [3.33, 8.0, 10.126], [1.665, 5.0, 10.126], [0.0, 2.0, 10.126], [6.661, 8.0, 10.126], [1.665, 11.001, 10.126], [0.0, 8.0, 10.126], [-1.665, 5.0, 10.126], [4.996, 11.001, 10.126], [0.0, 14.001, 10.126], [-1.665, 11.001, 10.126], [-3.33, 8.0, 10.126], [3.33, 14.001, 10.126], [-3.33, 14.001, 10.126], [-4.996, 11.001, 10.126], [-6.661, 8.0, 10.126], [3.33, 10.001, 8.598], [1.665, 7.0, 8.598], [0.0, 4.0, 8.598], [6.661, 10.001, 8.598], [1.665, 13.001, 8.598], [0.0, 10.001, 8.598], [-1.665, 7.0, 8.598], [-3.33, 4.0, 8.598], [0.0, 16.001, 8.598], [-1.665, 13.001, 8.598], [-3.33, 10.001, 8.598], [-4.996, 7.0, 8.598], [4.996, 7.0, 8.598], [3.33, 4.0, 8.598], [-6.661, 10.001, 8.598], [3.33, 8.0, 7.063], [1.665, 5.0, 7.063], [0.0, 2.0, 7.063], [6.661, 8.0, 7.063], [1.665, 11.001, 7.063], [0.0, 8.0, 7.063], [-1.665, 5.0, 7.063], [4.996, 11.001, 7.063], [0.0, 14.001, 7.063], [-1.665, 11.001, 7.063], [-3.33, 8.0, 7.063], [3.33, 14.001, 7.063], [-3.33, 14.001, 7.063], [-4.996, 11.001, 7.063], [-6.661, 8.0, 7.063]]}}], "notes_on_the_results": {"notes": ["in the first cell, the contact's top layer has distorted, by up to 0.07 Å, as in a charge density wave that fits this cell or by the sheet's pull, while the slab's bottom was held flat, so the barriers and the step in the vacuum level include any change that this makes in the contact", "in the second cell, the contact's top layer has distorted, by up to 0.09 Å, as in a charge density wave that fits this cell or by the sheet's pull, while the slab's bottom was held flat, so the barriers and the step in the vacuum level include any change that this makes in the contact", "in the slab's own method the sheet's valence edge lies at +0.10 eV from the Fermi level, so with 0.1 eV of smearing holes enter that band and hold the Fermi level there; the hole barrier uses HSE06's edge with its spin–orbit shift, which lies at −0.10 eV from that one"]}, "run_times": ["starting structure from the learned potential PET-MAD, 2 runs (122 to 144 atoms): 52 to 60 s each on 16 vCPUs (AMD EPYC, Intel Xeon).", "r²SCAN+rVV10 relaxation in our DFT code, 2 runs (122 to 144 atoms): 694 to 1,017 s each on 60 vCPUs (AMD EPYC).", "r²SCAN+rVV10 single point in our DFT code, 2 runs (122 to 144 atoms): 182 to 196 s each on 60 vCPUs (AMD EPYC).", "r²SCAN+rVV10 single points on the whole and its two parts in our DFT code, 2 runs (122 to 144 atoms): 154 to 226 s each on 60 vCPUs (AMD EPYC)."]}